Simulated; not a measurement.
{"formula": "MnRhGe", "space_group": "Ima2", "property": "surface energy and work function", "of": {"face": "(0 1 1)", "terminations": ["half a plane of Mn, with Mn at 0.25 Å and Mn at 1.09 Å beneath it as cut", "half a plane of Mn, with 2 Ge at 0.34 Å beneath it as cut"]}, "method": {"name": "r²SCAN on a slab", "program": "dft", "known_error": "In our r²SCAN tests on four faces of Fe and Ni, work functions were 0.25 to 1.0 eV too low, and Fe's mean surface energy matched measurement; other magnets' are untested."}, "notes": ["The slab was started in the crystal's magnetic order, and no other was tried at the face.", "The surface stress is rough: in our test on one face of a metal, it went from 0.8 to 1.9 N/m with the mesh and the thickness.", "The moments are sizes, for each element's outermost atoms, however deep those lie. Each is within a sphere whose radius is about 0.4 of its atom's shortest bond, so a change in that bond at the face changes the value by that alone.", "The cut leaves half of one plane on each side, and a face that ends in a whole plane can have very different values.", "The slab's two sides differ, so its energy and stress are their means, and any pair of numbers is in the order of the terminations.", "The slab is bare and stoichiometric. A learned potential (PET-OMat) chose its cut and starting positions, from which r²SCAN relaxed it, with its middle held. A reconstruction may have been missed, and no other thickness was tried.", "The remaining notes are on the crystal's structure and ground state.", "r²SCAN can give a metal moments that are too large, or that the real one lacks, and can choose the wrong order.", "r²SCAN's large moments on Mn made several metals' volumes over 5% too large in our tests."], "structure": {"cell": {"a": 7.172, "b": 11.254, "c": 6.553}, "sites": [["Mn", "4b", 0.25, 0.0072, 0], ["Mn", "4b", 0.25, 0.2163, 0.3717], ["Mn", "4b", 0.25, 0.6935, 0.8926], ["Rh", "4a", 0, 0, 0.3358], ["Rh", "8c", 0.0301, 0.6281, 0.223], ["Ge", "4b", 0.25, 0.0245, 0.5943], ["Ge", "8c", 0.0043, 0.6672, 0.5917]], "relaxed_in": "r²SCAN", "starting_structure": "a measured one from the Crystallography Open Database", "slab": {"atoms": 72, "thickness_A": 11.3, "surface_cell": {"a": 7.43, "b": 12.57, "gamma": 92.3}}}, "values": {"mean_surface_energy_J_per_m2": 1.75, "work_function_eV": [3.78, 4.52], "mean_tensile_surface_stress_averaged_over_directions_N_per_m": 1.8, "outer_atoms_move_out_from_slab_middle_A": [{"Mn": -0.28}, {"Mn": -0.08}], "moment_within_spheres_of_topmost_atoms_μB": [{"Mn": 4.13}, {"Mn": 4.13}], "their_moment_within_spheres_in_the_crystal_μB": [{"Mn": 3.93}, {"Mn": 3.93}]}, "ground_state": {"method": "r²SCAN", "program": "dft", "energy_above_hull_meV_per_atom": 0, "magnetic_order": "ferromagnetic"}, "notes_on_the_results": {"notes": ["The cut breaks 20.3 Mn–Ge (2.60 to 2.79 Å), 19.3 Mn–Rh (2.78 to 3.03 Å) and 8.6 Rh–Ge (2.46 to 2.47 Å) bonds per nm², for the two new faces together.", "Another cut of this face gives 1.83 J/m², as the mean of its two sides."]}, "run_times": {"this_property": ["The learned potential PET-OMat, first guess at the structure, which DFT may not use (18 atoms): 7 s on 4 vCPUs (Intel Xeon).", "The learned potential PET-OMat, screening and relaxations of candidate slabs, 4 runs (at most 96 atoms): from 54 s (1 face) to 3.5 min (13 faces) on 16 vCPUs (AMD EPYC), summing to 8.5 min.", "r²SCAN relaxation in a fixed cell, 5 runs (spin-polarised, cell with vacuum): from 3.0 min (36 atoms, 30 k-points, 5 steps) to 9.0 min (72 atoms, 15 k-points, 6 steps) on 16 vCPUs (AMD EPYC), summing to 28 min.", "r²SCAN single point, 10 runs (spin-polarised): from 2.4 min (36 atoms, 64 k-points, cell with vacuum) to 12 min (36 atoms, 495 k-points) on 16 vCPUs (AMD EPYC), summing to 62 min.", "Together these used 26 vCPU-hours.", "These runs were for 5 cuts of its faces together."]}}